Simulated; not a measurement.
{"fragment": "cod", "formula": "C8H12", "abbreviations": {"cod": "1,5-cyclooctadiene, C8H12"}, "face": "θ-CuAl₂(001)", "about": "Part of a network of reactions for the thermal atomic layer deposition of CuAl2 on itself. The slab was cut from the crystal at rev-vdW-DF2's lattice (a = 6.044, c = 4.870 Å), and is 7.1 Å thick, with its lowest 55% of atoms held and Al outermost. In rev-vdW-DF2 it had the lowest surface energy of 29 endings of 9 low-index faces that aren't polar, each in its smallest cell, at chemical potentials midway between those of the film's equilibria with its two neighbouring solids. In rev-vdW-DF2's tests of this slab with Cl, CO and an adatom, a finer k-mesh than the energies' moved an energy of adsorption by up to 0.07 eV (5.8%), a wider cell (where the site was the same) by 0.02 eV (1.8%), and more held layers by 0.10 eV (8.0%), where the percentages are of those energies' mean size. The film is taken to be this form of the crystal, though it may grow in another, or be amorphous.", "method": "Plane-wave PAW DFT. rev-vdW-DF2 made the structures and vibrations, from starts that learned potentials proposed, and r²SCAN+rVV10, optB88-vdW and RPBE are single points on those structures. optB88-vdW is close kin to rev-vdW-DF2, so their agreement shows little, and RPBE has no dispersion, so it binds large fragments too weakly. A star marks what is adsorbed. Each fragment is alone in its cell on a clean face, where a film that grows is crowded and rough. Energies are electronic, with no zero-point energy unless they say so. The slab is Al64Cu24, with its lowest 48 atoms held, in a cell of 1.46 nm² by 25 Å, with a dipole correction. Its k-mesh is 3×3 for structures and 3×3 for energies, which are extrapolated from a Gaussian smearing of 0.2 eV. Each energy had a search for lower electronic states. rev-vdW-DF2's also tested for a magnet, and the other methods have spin only where it found one. Free molecules and solids were relaxed in rev-vdW-DF2 too, in cells and meshes of their own, and each method has one cutoff for them and the slab. Atoms count as bonded within 1.22 times the sum of their covalent radii plus 0.1 Å, and hollows of different stacking aren't told apart. Wavenumbers are with the slab held still, so by the reduced mass the stretch of a bond to one of its atoms is too low, by up to about half where that atom is much the lighter.", "search": "The learned potential PET-MAD relaxed 112 starts, which were made by docking it at random sites. It then tried 96 changes to the lowest. Another learned potential relaxed 144 more starts. DFT relaxed 5 of the proposed structures.", "known_errors": ["Against 9 binding energies of H, O and small molecules on Ru, Rh and Ir, derived from measurements, the mean absolute error was 0.33 eV (29% of the mean size) in rev-vdW-DF2, 0.49 (43%) in r²SCAN+rVV10, 0.33 (29%) in optB88-vdW and 0.29 (25%) in RPBE. In rev-vdW-DF2, all of them were too strong. RPBE's error is mostly that of NH₃ and two alkanes, which it binds too weakly or not at all. In rev-vdW-DF2, 7 differences between them of over 0.2 eV (0.61 on average) were 25% off, and 100% had the right sign. So rev-vdW-DF2 missed our pass mark (0.2 eV and 25%, with differences under 50% off and 85% right in sign). Trends between faces are barely tested. No measured case had a halogen, a precursor or a large ligand, or was on Mo or a compound.", "A random 75 early fragments were searched again, about three times as hard and from another seed. In rev-vdW-DF2 that found a state over 0.1 eV lower (3% of a mean formation energy) in 6 of them, by at most 0.8 eV. The larger ones among them had had about 50 to 65 starts on PET-MAD, where later ones have 112."], "adsorption_energy_eV": {"reaction": "cod(g) → cod*", "rev-vdW-DF2": -1.29, "r²SCAN+rVV10": -1.48, "optB88-vdW": -1.37, "RPBE": -0.29, "range": "1.19 eV, 107% of their mean size (0.19 eV without RPBE)", "signs": "agree"}, "formation_energy_eV": {"reaction": "8 CH4(g) → cod* + 10 H2(g)", "rev-vdW-DF2": 6.9, "r²SCAN+rVV10": 7.73, "optB88-vdW": 6.75, "RPBE": 9.01, "range": "2.26 eV, 30% of their mean size (0.98 eV without RPBE)", "signs": "agree"}, "desorption": {"about": "Whole, by detailed balance with an ideal gas, assuming that every collision sticks with no barrier, on 15 sites a nm². It may react sooner. The adsorbate's atoms vibrate harmonically on a rigid slab, with imaginary modes and those under 50 cm⁻¹ raised to that, which understates the entropy of what is loosely bound.", "°C": [200, 300, 400], "rev-vdW-DF2_zero_point_change_on_adsorbing_eV": -0.02, "free_energy_of_adsorption_at_10_Pa_eV": {"rev-vdW-DF2": [0.05, 0.33, 0.61], "r²SCAN+rVV10": [-0.14, 0.14, 0.41], "optB88-vdW": [-0.04, 0.24, 0.52]}, "log10_rate_constant_per_s": {"rev-vdW-DF2": [4.4, 6.8, 8.3], "r²SCAN+rVV10": [2.4, 5.1, 6.9], "optB88-vdW": [3.5, 6.0, 7.7], "range": [2.0, 1.7, 1.4]}, "unbound_at_this_structure_or_too_weakly_bound_for_a_rate_in": ["RPBE"]}, "in_rev-vdW-DF2": {"bonded": "C to 1 Al (×2)", "bonds_to_the_slab_Å": {"C1–Al(s)": [2.03], "C3–Al(s)": [2.03]}, "own_bonds_Å": {"C1–C3": 1.55, "C3–C5": 1.54, "C5–C8": 1.55, "C8–C11": 1.5, "C11–C13": 1.34, "C13–C15": 1.5, "C1–C18": 1.54, "C15–C18": 1.55}, "bader_charge_e": -1.34, "bader_charges_e": {"C1": -0.61, "C3": -0.61, "C5": 0.04, "C8": 0.04, "C11": -0.04, "C13": -0.04, "C15": 0.05, "C18": 0.05}, "work_function_eV": {"clean": 4.06, "with_it": 4.06}, "largest_move_of_a_slab_atom_Å": 0.39, "wavenumbers_cm-1": "36 52 66 118 155 169 196 265 275 318 327 452 521 525 570 656 713 760 802 836 852 890 944 959 964 980 984 1029 1034 1041 1104 1114 1174 1197 1221 1236 1250 1274 1290 1293 1309 1325 1379 1405 1409 1431 1448 1649 2862 2868 2870 2885 2894 2910 2923 2937 2959 2972 3029 3052", "poses_and_their_eV_above_it_on_the_structures_mesh": [["C to 1 Al (×2)", 0.0], ["C to 1 Al (×2)", 0.1], ["C to 1 Al (×4)", 0.17], ["C to 1 Al (×4)", 0.29]], "structure_Å": "C1 0.00 0.00 2.04; H2 -0.47 -0.92 2.44; C3 -1.06 1.13 2.01; H4 -0.56 2.06 2.34; C5 -2.29 0.90 2.92; H6 -2.94 1.79 2.87; H7 -2.90 0.06 2.53; C8 -1.96 0.59 4.40; H9 -1.50 -0.41 4.46; H10 -2.90 0.55 4.96; C11 -1.04 1.62 4.99; H12 -1.50 2.53 5.38; C13 0.30 1.53 4.95; H14 0.89 2.37 5.33; C15 1.07 0.35 4.42; H16 0.59 -0.59 4.73; H17 2.07 0.35 4.88; C18 1.25 0.31 2.89; H19 2.03 -0.44 2.67; H20 1.68 1.28 2.55; Al(s) 0.60 -0.60 0.20; Al(s) -1.70 1.68 0.17"}, "run_times": ["a search for a fragment's poses with the learned potential PET-MAD (108 atoms): 641 s on 16 vCPUs (Intel Xeon).", "relaxations with a learned potential, and not DFT (108 atoms): 25 s on one shared H100.", "rev-vdW-DF2 relaxation of a slab, 6 runs (88 to 108 atoms): 45 to 1,010 s each on 16 vCPUs (AMD EPYC, Intel Xeon).", "rev-vdW-DF2 single point on a slab, with a search for lower electronic states, 3 runs (88 to 108 atoms): 29 to 376 s each on 16 vCPUs (AMD EPYC).", "r²SCAN+rVV10 single point on a slab, with a search for lower electronic states, 2 runs (88 to 108 atoms): 112 to 187 s each on 16 vCPUs (AMD EPYC).", "optB88-vdW single point on a slab, with a search for lower electronic states, 2 runs (88 to 108 atoms): 32 to 64 s each on 16 vCPUs (AMD EPYC).", "RPBE single point on a slab, with a search for lower electronic states, 2 runs (88 to 108 atoms): 34 to 36 s each on 16 vCPUs (AMD EPYC).", "rev-vdW-DF2 force constants of an adsorbate by finite differences in the DFT code, 4 runs (108 atoms): 692 to 3,035 s each on 16 vCPUs (AMD EPYC, Intel Xeon)."]}